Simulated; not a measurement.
{"formula": "Na2Cl3F6", "space_group": "C2/c", "property": "magnetic ground state among collinear orders", "method": {"name": "r²SCAN", "program": "dft", "known_error": "On insulators without a U in our tests, it told rightly whether a magnet has a net moment or is an antiferromagnet in 124 of 135, missed measured ordered moments by 0.4 μB on average, and gave an order to 9 of 22 that really have none. Its competing phases and elements may have used any of our builds. Put on one zero, their energies agreed within 0.13 meV per atom in nine of ten, but about one magnetic run in fifty ended in another state."}, "notes": ["The moments are spins alone, and a site's is that within a sphere whose radius is about 0.4 of its atom's shortest bond.", "A label such as Cl1 counts that element's sites, in the structure's order."], "caution": "Some of these results are doubtful; see the notes after them.", "structure": {"cell": {"a": 9.301, "b": 6.865, "c": 12.589, "beta": 105.34}, "sites": [["Na", "8f", 0.0607, 0.2482, -0.0015], ["Cl", "4e", 0, 0.0446, 0.25], ["Cl", "8f", 0.1606, 0.4261, 0.7514], ["F", "8f", 0.039, 0.0408, 0.4007], ["F", "8f", 0.1022, 0.4738, 0.6035], ["F", "8f", 0.2146, 0.3738, 0.8985]], "relaxed_in": "r²SCAN", "starting_structure": "a calculated one from the Alexandria database"}, "values": {"magnetic_order": "ferromagnetic", "kind_of_order_is_decided_in_this_method": false, "net_moment_μB_per_formula_unit": 1.0, "magnetisation_T": 0.06, "site_moments_μB": {"Cl1": 0.13, "Cl2": 0.17, "F2": 0.03, "F3": 0.03}, "list_of_orders": [{"order": "spins opposed in none of the Cl2–Cl2 pairs at 3.82 Å and half at 6.32 Å", "energy_meV_per_magnetic_atom": 0.0}, {"order": "parallel spins", "energy_meV_per_magnetic_atom": 0}, {"order": "spins opposed in all of the Cl2–Cl2 pairs at 3.82 Å and half at 6.32 Å", "energy_meV_per_magnetic_atom": 0.0}, {"order": "spins opposed in all of the Cl2–Cl2 pairs at 3.82 Å and none at 6.32 Å", "energy_meV_per_magnetic_atom": 0.1}]}, "ground_state": {"method": "r²SCAN", "program": "dft", "energy_above_hull_meV_per_atom": 40}, "notes_on_the_results": {"notes": ["By their coarse meshes of k-points, the list's energies can be several meV off.", "The magnetic order is undecided, since the lowest states are too close to rank with confidence. One of them has opposed spins and no net moment, and the values are for another.", "No state is clearly lower than this one, of those found from 16 collinear starts. The list's distances and energies, per Cl, are from rougher runs with fewer k-points, on the structure relaxed from parallel spins. With the full k-points, and relaxed only where that promised a gain, the best other state lies within 0.1 meV per Cl of it. The list leaves out further states, from +3.7 up. One rougher run, whose opposed spins are slight within the atomic spheres, ended 0.1 meV per Cl above parallel spins, and isn't counted among the other states.", "In r²SCAN, a gap as narrow as this crystal's is often half the real one, or less."]}}